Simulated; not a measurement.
{"formula": "BiSbSe3", "space_group": "Pnma", "property": "point defect", "of": {"defect": "F on Se's site", "site": ["Se", "4c", 0.3728, 0.25, 0.5556]}, "method": {"name": "r²SCAN+rVV10 supercell at one k-point, searched from several starting structures in PBEsol, corrected for its size, and set against HSE06's band edges", "program": "VASP 6.6.1, with our DFT code for the band edges and the permittivity, and pydefect 0.10.1 for the correction", "known_error": "Twenty donors' levels were 0.15 eV from measured ones on average, but the seven deeper than 0.1 eV were 0.4 off and the worst 1.4; formation energies were 0.5 eV off for Schottky and Frenkel pairs, nearly all in halides, and a like calculation of neutral oxygen vacancies was 0.8 eV off."}, "notes": ["Charges from +1 to −1 were calculated, in a supercell of 60 atoms whose images lie 11.6 Å apart. There, at one mean-value k-point, away from Γ, VASP relaxed 13 defect structures with PBEsol, and then, with r²SCAN+rVV10, the best at each charge that the defect held. A relaxation stops, often at its first step in the second functional, once it is predicted to gain under 4 meV more in the first or 8 meV in the second, and that gain is counted. One that runs out of steps may have up to 50 meV left. The size correction (after Kumagai and Oba) uses a static permittivity of 16 to 128 by axis. Of three sites it is on the one that is lowest at a charge of +1, by 0.10 and 0.18 eV in PBEsol. Its other charges were started only there, and on another site its levels may differ.", "The remaining notes are on the crystal's structure and ground state.", "The ground state's band edges weren't searched for again with spin–orbit coupling, so its gap with that may be too wide. The ground state's two gaps alone don't show whether spin–orbit coupling has inverted the bands.", "Without spin–orbit coupling, the gap in r²SCAN+rVV10 of a compound of Pb, Bi or Po can be far wider than the real one, as it is in PbTe and Bi₂Te₃.", "With spin–orbit coupling a gap in r²SCAN+rVV10 is usually too narrow, unless the bands are inverted, so it needn't be nearer the real one than the gap without."], "caution": "Some of these results are doubtful; see the notes after them.", "structure": {"cell": {"a": 11.902, "b": 4.065, "c": 11.578}, "sites": [["Bi", "4c", 0.0098, 0.25, 0.1671], ["Sb", "4c", 0.3517, 0.25, 0.9546], ["Se", "4c", 0.0543, 0.25, 0.6293], ["Se", "4c", 0.2105, 0.25, 0.3049], ["Se", "4c", 0.3728, 0.25, 0.5556]], "relaxed_in": "r²SCAN+rVV10", "starting_structure": "a calculated one from the Materials Project"}, "values": {"host_band_gap_eV": 1.34, "stable_charges": [1, -1], "further_charges_may_be_stable": true, "transition_levels": [{"charges": "+1/-1", "above_valence_band_eV": 1.24, "below_conduction_band_eV": 0.09}], "formation_energy_with_fermi_level_at_valence_band_top_eV": {"+1": -0.32, "-1": 2.16}, "formation_energy_with_fermi_level_in_mid_gap_eV": 0.35, "growth_for_these_energies": {"favours_the_defect": "most", "chemical_potentials_from_elements_at_0_K_eV": {"F": -3.44, "Se": -0.48}, "in_equilibrium_with": ["the phases into which the crystal would decompose, in its place", "elemental Sb", "solid Bi₂Se₃ from the Materials Project", "solid Sb₂Se₃ from the Materials Project", "solid BiF₃ from the Materials Project"]}}, "ground_state": {"method": "r²SCAN+rVV10", "program": "our DFT code", "energy_above_hull_meV_per_atom": 5, "magnetic_order": "none"}, "notes_on_the_results": {"notes": ["Aligned by the mean electrostatic potential, HSE06's valence-band top lies 0.18 eV below r²SCAN+rVV10's, and its conduction-band bottom 0.10 eV above r²SCAN+rVV10's, whose gap is 1.06 eV with the supercell's settings. These values leave out spin–orbit coupling, which narrows the ground state's gap by 0.29 eV. Unless it is said below, a deep level stays put while those edges move, so its depth changes by that edge's shift.", "The level (+1/−1) takes more than one electron at once, but there the charge 0 lies 0.09 eV higher by a hydrogen-like estimate, so near that a negative U isn't shown.", "At a charge of +1, it has 2 Bi at 2.33 Å, where Se had 3 Bi at 2.78 to 3.05 Å (of which 1 Bi is now 3.41 Å away), and lies 0.9 Å off the site. At a charge of −1, it has 2 Bi at 2.19 to 2.92 Å, where Se had 3 Bi at 2.78 to 3.05 Å (of which 1 Bi is now 3.84 Å away), and lies 1.3 Å off the site.", "These energies put the crystal 5 meV per atom above its competing phases of other formulas, which is within the functional's error, so it is taken as level with them, which narrows the chemical potentials' range or fixes them.", "F₂ is taken as no richer than at 1000 K and 1 bar, and all else is at 0 K. With the Fermi level less than 0.32 eV above the valence-band top its energy is below zero, so it would form until it had pushed the Fermi level back.", "The level (+1/−1) lies so near the conduction-band bottom that the charge −1 may not be stable. Only the nearest neighbours are listed, so longer bonds may be left out."]}, "run_times": {"this_property": ["Our DFT code, r²SCAN single point (20 atoms, 20 k-points): 20 s on 4 vCPUs (Intel Xeon 6975P-C).", "Our DFT code, r²SCAN single point (20 atoms, 84 k-points): 15 s on 16 vCPUs (AMD EPYC).", "Our DFT code, r²SCAN single point with band energies, 3 runs (20 atoms, 20 k-points): from 13 s (bands at 22 k-points) to 21 s (bands at 54 k-points) on 16 vCPUs (AMD EPYC), summing to 50 s.", "Our DFT code, r²SCAN single point with band energies, 3 runs (20 atoms): from 18 s (20 k-points, bands at 10 k-points) to 28 s (32 k-points, bands at 4 k-points) on 4 vCPUs, summing to 72 s.", "Our DFT code, HSE06 single point with band energies (20 atoms, 32 k-points, bands at 3 k-points): 4.4 min on 32 vCPUs (AMD EPYC).", "Our DFT code, r²SCAN DFPT Γ-point phonons, permittivity and Born charges with their ground state (20 atoms, 40 k-points, further k-points of its own for the field's response): 49 min on 4 vCPUs (AMD EPYC 7R43).", "pydefect, finite-size charge corrections, 12 runs: 3 s each on 4 vCPUs, summing to 36 s.", "Its runs, timed or not, include those on the perfect crystal, and any on an element, but not those behind its hull of competing phases."]}}